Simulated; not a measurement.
{"formula": "Zn4As2P", "space_group": "Fd-3m", "property": "relaxed structure and formation energy", "method": {"name": "r²SCAN", "program": "dft", "known_error": "On compounds other than oxides and halides in our tests, it missed measured formation enthalpies by 0.06 eV per atom and volumes by 1.6% on average. Its competing phases and elements may have used any of our builds. Put on one zero, their energies agreed within 0.13 meV per atom in nine of ten, but about one magnetic run in fifty ended in another state."}, "notes": ["A learned potential took the relaxation's first steps, and DFT finished it. No distortion of lower symmetry was looked for, except any that an order of spins or orbitals brings, so the crystal may be unstable against one.", "The hull is built from a list of measured and predicted phases of these elements, in the same method. Most of those were relaxed by a learned potential and then loosely by DFT, which in a few left the potential's cell as it was.", "The states at the Fermi level are averaged over about 0.1 eV.", "Our list of phases has no other structure of this formula, so none was compared."], "structure": {"origin_choice": 2, "cell": {"a": 10.36}, "sites": [["Zn", "32e", 0.2459, 0.2459, 0.2459], ["As", "16c", 0, 0, 0], ["P", "8b", 0.375, 0.375, 0.375]], "relaxed_in": "r²SCAN", "before_relaxation": {"source": "a calculated one from the Alexandria database", "space_group": "Fd-3m", "origin_choice": 2, "cell": {"a": 10.486}, "sites": [["Zn", "32e", 0.2464, 0.2464, 0.2464], ["As", "16c", 0, 0, 0], ["P", "8b", 0.375, 0.375, 0.375]]}}, "values": {"formation_energy_eV_per_atom": -0.145, "energy_above_hull_meV_per_atom": 97, "cohesive_energy_eV_per_atom": 2.29, "band_gap_eV": 0.0, "states_at_fermi_level_per_eV_per_atom": 0.35, "unenhanced_sommerfeld_coefficient_mJ_per_K2_per_mol_of_atoms": 0.83, "density_g_per_cm3": 5.28, "volume_Å3_per_atom": 19.86, "magnetic_order": "none", "dimensions_of_bonding": 3, "is_polar": false, "nearest_neighbours_Å": {"Zn–P": 2.32, "Zn–As": 2.55}, "neighbours": {"Zn": "1 P at 2.32 Å and 3 As at 2.55 Å [ZnPAs₃, with angles of 92 and 124°]", "As": "6 Zn at 2.55 Å", "P": "4 Zn at 2.32 Å"}, "shortest_distances_of_other_pairs_Å": {"Zn–Zn": 3.54}, "lowest_mixture_of_other_formulas": [{"formula": "Zn3As2", "space_group": "I4_1/acd", "share_of_atoms": 0.714, "formation_energy_eV_per_atom": -0.221, "structure_is_from": "the Materials Project"}, {"formula": "Zn3P2", "space_group": "P4_2/nmc", "share_of_atoms": 0.179, "formation_energy_eV_per_atom": -0.277, "structure_is_from": "the Materials Project"}, {"formula": "ZnP2", "space_group": "P4_32_12", "share_of_atoms": 0.107, "formation_energy_eV_per_atom": -0.331, "structure_is_from": "the Materials Project"}], "energy_above_that_mixture_meV_per_atom": 97}, "notes_on_the_results": {"notes": ["Through its 3 As and 1 P, Zn shares edges with 3 Zn, and corners with 12 Zn (Zn–As/P–Zn 92 to 180°).", "The formation energy is relative to hcp Zn, black As (not its usual form) and black P (measured enthalpies usually start from red P or else from white P, which lies higher).", "No lower state came from starting with parallel spins."]}, "run_times": {"relaxation_and_ground_state": ["The learned potential PET-MAD, first guess at the structure, which DFT may not use (14 atoms): 12 s on 4 vCPUs (Intel Xeon).", "r²SCAN single point, 5 runs (14 atoms): from 9 s (5×5×5 k-mesh, light settings) to 30 s (5×5×5 k-mesh, spin-polarised, light settings) on 4 vCPUs (Intel Xeon), summing to 1.7 min.", "r²SCAN relaxation (14 atoms, 5×5×5 k-mesh, 4 steps): 32 s on 4 vCPUs (Intel Xeon).", "r²SCAN single point with band energies (14 atoms, 6×6×6 k-mesh, bands at 47 k-points): 13 s on 16 vCPUs (Intel Xeon).", "Together these used 13 vCPU-minutes."]}}